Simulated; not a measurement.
{"formula": "CaRhIr2Ga4", "space_group": "R-3m", "property": "electric field gradients and quadrupole couplings", "method": {"name": "r²SCAN", "program": "dft", "known_error": "These runs use's own PAW data, which differ from the ground state's."}, "notes": ["The gradients are for atoms at rest. Vzz is the tensor's principal value of largest size. A coupling is the size of eQVzz/h, for the isotope's tabulated quadrupole moment Q (Stone, IAEA, INDC(NDS)-0833, 2021). A site's number counts its element's sites in the structure's order.", "Spin–orbit coupling is left out, which can move the gradients at and beside Ir. In our tests it moved some heavy elements' by next to nothing, and Bi's in Bi₂Se₃ by over half."], "caution": "Some of these results are doubtful; see the notes after them.", "values": {"sites": {"Ca": {"Vzz_1e21_V_per_m2": -0.44, "asymmetry": 0.0, "isotope": "43Ca", "quadrupole_coupling_size_MHz": 0.432, "highest_NQR_line_MHz": 0.093}, "Rh": {"Vzz_1e21_V_per_m2": null}, "Ir": {"Vzz_1e21_V_per_m2": 1.26, "asymmetry": 0.0, "Vzz_axis": "along c (towards a neighbouring Ga)", "isotope": "191Ir", "quadrupole_coupling_size_MHz": 24.8, "highest_NQR_line_MHz": 12.4}, "Ga1": {"Vzz_1e21_V_per_m2": 5.25, "asymmetry": 0.0, "isotope": "69Ga", "quadrupole_coupling_size_MHz": 21.7, "highest_NQR_line_MHz": 10.9}, "Ga2": {"Vzz_1e21_V_per_m2": 6.69, "asymmetry": 0.0, "isotope": "69Ga", "quadrupole_coupling_size_MHz": 27.7, "highest_NQR_line_MHz": 13.8}}}, "structure": {"cell": {"a": 4.205, "c": 26.245}, "sites": [["Ca", "3a", 0, 0, 0], ["Rh", "3b", 0, 0, 0.5], ["Ir", "6c", 0, 0, 0.236], ["Ga", "6c", 0, 0, 0.1324], ["Ga", "6c", 0, 0, 0.4032]], "relaxed_in": "r²SCAN", "starting_structure": "a calculated one from the Alexandria database"}, "ground_state": {"method": "r²SCAN", "program": "dft", "energy_above_hull_meV_per_atom": 52, "magnetic_order": "none"}, "notes_on_the_results": {"notes": ["In 10²¹ V/m², Vzz comes out as −0.14 (asymmetry 0.00) at Rh. That isn't given as a value, since it changes much with the k-points.", "At Ir, a coarser mesh of k-points changes the gradient by 9%.", "By Löwdin's projections in the DFT code, Ir's d orbitals hold 8.13 electrons, and dxy + dx²−y² − (dxz + dyz)/2 − dz² is −0.01, with z along the axis of Vzz. These counts move charge from anions to cations, so they compare only between sites with like neighbours, and to about 0.03 electron. A positive imbalance makes Vzz more positive, but uneven p orbitals, which aren't counted, often outweigh it.", "The gradient at Ir is less sure than the known error says.", "At Ca, Ga1 and Ga2, a coarser mesh of k-points may change the gradient by up to a quarter, or by 0.04 × 10²¹ V/m² where it is small."]}, "run_times": {"this_property": ["r²SCAN single point with electric field gradients (8 atoms, 3,200 k-points): 2.4 min on 4 vCPUs (Intel Xeon).", "r²SCAN single point with electric field gradients on a coarser k-mesh as a check (8 atoms, 1,350 k-points): 25 s on 4 vCPUs (Intel Xeon).", "r²SCAN single point (8 atoms, 722 k-points): 40 s on 4 vCPUs (Intel Xeon).", "Together these used 14 vCPU-minutes."]}}